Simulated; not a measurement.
{"formula": "WMo14Cr", "space_group": "P4/mmm", "property": "electric field gradients and quadrupole couplings", "method": {"name": "r²SCAN", "program": "dft", "known_error": "In our tests on 74 crystals, none a known magnet or with a U, 83 quadrupole couplings lay typically 10% from the measured ones, but small ones can be far off, and in four salts with nearly degenerate d orbitals Fe's Mössbauer splittings were mostly 1.6 to 3 times too large."}, "notes": ["The gradients are for atoms at rest. Vzz is the tensor's principal value of largest size. A coupling is the size of eQVzz/h, for the isotope's tabulated quadrupole moment Q (Stone, IAEA, INDC(NDS)-0833, 2021). A site's number counts its element's sites in the structure's order.", "Spin–orbit coupling is left out, which can move the gradients at and beside W. In our tests it moved some heavy elements' by next to nothing, and Bi's in Bi₂Se₃ by over half.", "We haven't compared a gradient at W with measurement, so the known error doesn't cover it.", "The gradients are those of the magnetic state, whose order, uneven filling of the orbitals or slight distortion can give a site a gradient or an asymmetry that the structure's symmetry forbids. Where it makes a site's atoms differ, the largest is given. An NQR line leaves out the hyperfine field of that order, which would split it.", "The remaining notes are on the crystal's structure and ground state.", "r²SCAN puts the magnetic metals Cr, Fe and Co too low in energy beside many of their compounds, so one that has been made can seem unstable, most of all where that element is among its competing phases.", "r²SCAN can give a metal moments that are too large, or that the real one lacks, and can choose the wrong order."], "caution": "Some of these results are doubtful; see the notes after them.", "structure": {"cell": {"a": 6.275, "c": 6.276}, "sites": [["W", "1a", 0, 0, 0], ["Mo", "1b", 0, 0, 0.5], ["Mo", "1d", 0.5, 0.5, 0.5], ["Mo", "2e", 0, 0.5, 0.5], ["Mo", "2f", 0, 0.5, 0], ["Mo", "8r", 0.2516, 0.2516, 0.2488], ["Cr", "1c", 0.5, 0.5, 0]], "relaxed_in": "r²SCAN", "starting_structure": "a calculated one from the Alexandria database"}, "values": {"sites": {"W": {"Vzz_1e21_V_per_m2": -0.86, "asymmetry": 0.0}, "Mo1": {"Vzz_1e21_V_per_m2": 0.19, "asymmetry": 0.0, "isotope": "95Mo", "quadrupole_coupling_size_MHz": 0.101, "highest_NQR_line_MHz": 0.03}, "Mo2": {"Vzz_1e21_V_per_m2": 1.71, "asymmetry": 0.0, "isotope": "95Mo", "quadrupole_coupling_size_MHz": 0.91, "highest_NQR_line_MHz": 0.273}, "Mo3": {"Vzz_1e21_V_per_m2": null}, "Mo4": {"Vzz_1e21_V_per_m2": 1.67, "asymmetry": 0.04, "isotope": "95Mo", "quadrupole_coupling_size_MHz": 0.887, "highest_NQR_line_MHz": 0.266}, "Mo5": {"Vzz_1e21_V_per_m2": -0.83, "asymmetry": 0.21, "isotope": "95Mo", "quadrupole_coupling_size_MHz": 0.443, "highest_NQR_line_MHz": 0.132}, "Cr": {"Vzz_1e21_V_per_m2": -0.26, "asymmetry": 0.0, "Vzz_axis": "along c", "isotope": "53Cr", "quadrupole_coupling_size_MHz": 0.932, "highest_NQR_line_MHz": 0.466}}}, "ground_state": {"method": "r²SCAN", "program": "dft", "energy_above_hull_meV_per_atom": 39, "magnetic_order": "ferromagnetic"}, "notes_on_the_results": {"notes": ["In 10²¹ V/m², Vzz comes out as +0.47 (asymmetry 0.37) at Mo3. That isn't given as a value, since it changes much with the k-points.", "By Löwdin's projections, Cr's d orbitals hold 5.08 electrons, and dxy + dx²−y² − (dxz + dyz)/2 − dz² is 0.00, with z along the axis of Vzz. These counts move charge from anions to cations, so they compare only between sites with like neighbours, and to about 0.03 electron. A positive imbalance makes Vzz more positive, but uneven p orbitals, which aren't counted, often outweigh it.", "At W, Mo1, Mo2, Mo4 and Mo5, a coarser mesh of k-points may change the gradient by up to a quarter, or by 0.04 × 10²¹ V/m² where it is small."]}, "run_times": {"this_property": ["r²SCAN single point with electric field gradients, 2 runs (16 atoms, spin-polarised): 44 s (360 k-points) and 73 s (686 k-points) on 16 vCPUs (AMD EPYC).", "r²SCAN single point (16 atoms, 864 k-points, spin-polarised): 1.7 min on 16 vCPUs (AMD EPYC).", "Together these used 59 vCPU-minutes."]}}